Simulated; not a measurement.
{"formula": "MnRh3", "space_group": "Cmmm", "property": "electric field gradients and quadrupole couplings", "method": {"name": "r²SCAN", "program": "dft", "known_error": "In our tests on 74 crystals, none a known magnet or with a U, 83 quadrupole couplings lay typically 10% from the measured ones, but small ones can be far off, and in four salts with nearly degenerate d orbitals Fe's Mössbauer splittings were mostly 1.6 to 3 times too large."}, "notes": ["The gradients are for atoms at rest. Vzz is the tensor's principal value of largest size. A coupling is the size of eQVzz/h, for the isotope's tabulated quadrupole moment Q (Stone, IAEA, INDC(NDS)-0833, 2021). A site's number counts its element's sites in the structure's order.", "The remaining notes are on the crystal's structure and ground state.", "A non-collinear magnetic order, of which none was calculated, may be lower.", "r²SCAN can give a metal moments that are too large, or that the real one lacks, and can choose the wrong order."], "caution": "Some of these results are doubtful; see the notes after them.", "structure": {"cell": {"a": 5.386, "b": 7.529, "c": 2.712}, "sites": [["Mn", "2a", 0, 0, 0], ["Rh", "2b", 0.5, 0, 0], ["Rh", "4f", 0.25, 0.25, 0.5]], "relaxed_in": "r²SCAN", "starting_structure": "a calculated one from the Alexandria database"}, "values": {"sites": {"Mn": {"Vzz_1e21_V_per_m2": 1.7, "asymmetry": 0.16, "Vzz_axis": "along c (towards a neighbouring Mn)", "isotope": "55Mn", "quadrupole_coupling_size_MHz": 13.6, "highest_NQR_line_MHz": 4.06}, "Rh1": {"Vzz_1e21_V_per_m2": 2.74, "asymmetry": 0.13}, "Rh2": {"Vzz_1e21_V_per_m2": -3.4, "asymmetry": 0.81}}}, "ground_state": {"method": "r²SCAN", "program": "dft", "energy_above_hull_meV_per_atom": 2, "magnetic_order": "antiferromagnetic"}, "notes_on_the_results": {"notes": ["By Löwdin's projections, Mn's d orbitals hold 5.51 electrons, and dxy + dx²−y² − (dxz + dyz)/2 − dz² is 0.00, with z along the axis of Vzz. These counts move charge from anions to cations, so they compare only between sites with like neighbours, and to about 0.03 electron. A positive imbalance makes Vzz more positive, but uneven p orbitals, which aren't counted, often outweigh it.", "At Rh1 and Rh2, a coarser mesh of k-points may change the gradient by up to a quarter, or by 0.04 × 10²¹ V/m² where it is small.", "The gradients are those of the magnetic state, whose order, uneven filling of the orbitals or slight distortion can give a site a gradient or an asymmetry that the structure's symmetry forbids. Where it makes a site's atoms differ, the largest is given. Vzz runs from −3.40 to −2.00 at Rh2. An NQR line leaves out the hyperfine field of that order, which would split it.", "Where the asymmetry is near 1, Vzz's sign and axis say little.", "The remaining notes are on the crystal's structure and ground state.", "In its magnetic order, a distortion shifts atoms by up to 0.03 Å, which is averaged out in the structure that is given."]}, "run_times": {"this_property": ["r²SCAN single point with electric field gradients, 2 runs (16 atoms, spin-polarised): 71 s (864 k-points) and 77 s (540 k-points) on 16 vCPUs (Intel Xeon).", "r²SCAN single point (16 atoms, 540 k-points, spin-polarised): 72 s on 16 vCPUs (Intel Xeon).", "Together these used 59 vCPU-minutes."]}}